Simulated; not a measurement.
{"formula": "BaPd5", "space_group": "P6/mmm", "property": "orbital make-up of the electronic states", "method": {"name": "r²SCAN, with Löwdin's projections of the states", "program": "our DFT code", "known_error": "In our tests on 61 crystals, our DFT code and VASP agreed within 0.05 eV on a centre and 1 point on a share nine times in ten, but another choice of orbitals often changes a share by 10 to 60% of itself, and typically moves a centre by 0.1 eV, or by 0.3 for an early metal's d and 0.7 for a metal's p."}, "notes": ["Our DFT code projects the states on free atoms' orbitals, made orthogonal by Löwdin's method, and our own script averages over energy, so counts and shares are approximate.", "A shell's centre is the mean energy of the middle 80% of its filled states, over all its element's atoms, and its marks are the means around their 10% and 90% points. Its count includes its share of the bonds, so a formally empty shell has one too.", "Energies are from the Fermi level, and states are counted down to −12 eV, or −17 for Ba 5p. A shell may have gaps between its marks, so its centre is a mean and needn't be a level. Weight in a distant band can pull a mark far out, and the centre too.", "Densities of states are of both spins, and are converged to about 5%, except beside narrow peaks and in dips. Those at the Fermi level are averaged over about 0.1 eV, so beside a steep edge they take in its tail.", "The rest of the states lies in shells that aren't named, such as most elements' outer s, or in no orbital, as between the atoms. Most metals' empty p shells aren't projected on, so their neighbours' counts and shares take in part of that weight.", "The empty d shell of Ba is projected on for the shares, and not for the counts.", "The d shell of Ba is wide enough to take in part of the neighbours' states, so its weight at the Fermi level can be too high.", "These states are calculated without spin–orbit coupling, which would split Ba 5p."], "structure": {"cell": {"a": 5.546, "c": 4.354}, "sites": [["Ba", "1a", 0, 0, 0], ["Pd", "2c", "1/3", "2/3", 0], ["Pd", "3g", 0.5, 0, 0.5]], "relaxed_in": "r²SCAN", "starting_structure": "a calculated one from the Materials Project"}, "values": {"filled_shells": {"Ba 5p": {"electrons_per_atom": 6.0, "centre_eV": -12.7, "lower_mark_eV": -12.8, "upper_mark_eV": -11.4}, "Pd 4d": {"electrons_per_atom": 9.4, "centre_eV": -2.34, "lower_mark_eV": -4.1, "upper_mark_eV": -0.8}}, "states_at_the_fermi_level_per_eV_per_atom": 0.91, "mean_states_per_eV_per_atom_in_ranges_from_the_fermi_level": {"−1.5 to 0 eV": 1.79, "−0.3 to 0 eV": 0.9, "0 to 0.3 eV": 0.85, "0 to 1.5 eV": 0.36}, "shares_at_the_fermi_level_percent": {"Pd 4d": 86, "Ba 5d": 4, "the rest": 10}, "states_at_the_fermi_level_per_eV_per_atom_of_its_element": {"Ba 5d": 0.21, "Pd 4d": 0.93}}, "ground_state": {"method": "r²SCAN", "program": "our DFT code", "energy_above_hull_meV_per_atom": 0, "magnetic_order": "none"}, "notes_on_the_results": {"notes": ["Within 1.5 eV of the Fermi level the density of states, per eV and atom and averaged over about 0.1 eV, is highest (3.42) at −1.25 eV. It stays above half of that from −2.23 to −0.78 eV. Within 1.5 eV of the Fermi level it is lowest (0.14) at +0.50 eV."]}, "run_times": {"this_property": ["Our DFT code, r²SCAN single point with density of states, 2 runs (6 atoms, 8×8×8 k-mesh, 2,940-point k-mesh for the density of states): 14 to 34 s each on 4 vCPUs (AMD EPYC).", "Of these, the runs added for the analysis of the shells used 56 vCPU-seconds.", "Of these, the runs added for the analysis of the Fermi level used 2.3 vCPU-minutes."]}}